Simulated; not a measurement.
{"formula": "SrLa2Ta2N6", "space_group": "I4/mmm", "property": "Bader charges", "method": {"name": "r²SCAN, with Bader's analysis of the density", "program": "our DFT code", "known_error": "In our tests on over 100 crystals, our DFT code's and VASP's mean charges of an element differed by 0.01 e in the median, and by about 0.3 e at most, in perchlorates, where our DFT code's match a calculation with all the electrons."}, "notes": ["Sites are numbered by element in the order of the structure's list, and are given only where an element's atoms differ by 0.05 e or more.", "A Bader charge is not an oxidation state: in a salt it's usually smaller, and in an alloy it also counts how the atoms share the space.", "Our own script averages the atoms' charges, and gives any maximum of the density on a bond between two like atoms of a non-metal or metalloid to those atoms.", "The values leave out spin–orbit coupling."], "caution": "The crystal's structure or ground state is in some doubt; see the notes after the results.", "structure": {"cell": {"a": 4.079, "c": 20.369}, "sites": [["Sr", "2a", 0, 0, 0], ["La", "4e", 0, 0, 0.1794], ["Ta", "4e", 0, 0, 0.3957], ["N", "4e", 0, 0, 0.3021], ["N", "8g", 0, 0.5, 0.0895]], "relaxed_in": "r²SCAN", "starting_structure": "a calculated one, made by putting other elements into a structure from the Materials Project or the Crystallography Open Database and relaxing it with the learned potential PET-OMat"}, "values": {"mean_charges_e": {"Sr": 1.52, "La": 1.9, "Ta": 2.43, "N": -1.7}, "charges_of_unlike_sites_e": {"N1": -1.64, "N2": -1.73}, "mean_basin_volumes_Å3": {"Sr": 16.4, "La": 19.5, "Ta": 11.5, "N": 15.2}}, "ground_state": {"method": "r²SCAN", "program": "our DFT code", "energy_above_hull_meV_per_atom": 0, "magnetic_order": "none"}, "notes_on_the_results": {"notes": ["The remaining notes are on the crystal's structure and ground state.", "In r²SCAN, a gap as narrow as this crystal's is often half the real one, or less."]}, "run_times": {"this_property": ["Our DFT code, r²SCAN single point with Bader charges (11 atoms, 243 k-points): 14 s on 4 vCPUs (AMD EPYC)."]}}